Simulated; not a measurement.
{"formula": "CsInP2S7", "space_group": "C2", "property": "spin–orbit splittings at the band edges", "method": {"name": "r²SCAN with spin–orbit coupling", "program": "dft", "known_error": "In our tests on 11 semiconductors with no atom heavier than tellurium, r²SCAN's split-off energies were typically 5% under the measured ones (in Carrier and Wei, arXiv:cond-mat/0403409), while its gaps are usually too narrow, and its spin splittings have had only one test against measurement (Sakano et al., arXiv:1205.3005)."}, "notes": ["The bands, and so the gap, were made self-consistent with spin–orbit coupling, with no atom moved.", "Coordinates of k are in the reciprocal axes of the conventional cell.", "The remaining notes are on the crystal's structure and ground state.", "The gap in r²SCAN+rVV10 is typically 20 to 30% too narrow, by our tests."], "structure": {"cell": {"a": 8.836, "b": 9.897, "c": 6.597, "beta": 97.85}, "sites": [["Cs", "2a", 0, 0, 0], ["In", "2b", 0, 0.6021, 0.5], ["P", "4c", 0.195, 0.2579, 0.5875], ["S", "2b", 0, 0.1298, 0.5], ["S", "4c", 0.1332, 0.4193, 0.7453], ["S", "4c", 0.1707, 0.6398, 0.2106], ["S", "4c", 0.2015, 0.7879, 0.6627]], "relaxed_in": "r²SCAN+rVV10", "starting_structure": "a calculated one from the Open Quantum Materials Database"}, "values": {"r²SCAN_gap_without_the_coupling_eV": 2.46, "r²SCAN_gap_with_the_coupling_eV": 2.46, "valence_top_at": "Γ", "conduction_bottom_at": "near k = (0.17, 0, −0.27)", "valence_spin_splitting_meV": 0, "valence_spin_splitting_coefficient_α_eV_Å": "under 0.05", "conduction_spin_splitting_meV": 4}, "ground_state": {"method": "r²SCAN+rVV10", "program": "dft", "energy_above_hull_meV_per_atom": 0, "magnetic_order": "none"}, "notes_on_the_results": {"notes": ["Without the coupling, neither edge is a threefold level that lies clear of the other bands, so no split-off energy is given.", "Spins at the valence edge: the band's two branches lie within 1 meV of each other. Near Γ they have no splitting that is linear in k, or one with a coefficient under 0.05 eV Å. The fit gives about 0.027, which is too small to be resolved here.", "Spins at the conduction edge: the band's two branches lie 4.1 meV apart. The edge is a valley away from the k-points at which time reversal makes them meet, so it has no linear coefficient."]}, "run_times": {"this_property": ["r²SCAN single point, 2 runs (11 atoms): 13 s (36 k-points) and 26 s (150 k-points) on 4 vCPUs.", "r²SCAN single point with band energies (11 atoms, 36 k-points, bands at 90 k-points): 10 s on 16 vCPUs (AMD EPYC).", "r²SCAN single point with band energies, 2 runs (11 atoms, 36 k-points): 9 s (bands at 18 k-points) and 17 s (bands at 22 k-points) on 4 vCPUs (AMD EPYC).", "r²SCAN+SOC single point with band energies (11 atoms, 36 k-points, with a search for the band edges over many further k-points): 28 s on 16 vCPUs (AMD EPYC).", "Together these used 14 vCPU-minutes."]}}